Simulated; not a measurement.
{"guest": "F", "face": "hexagonal MoSi₂(10-11)", "about": "F on the face and between the atoms under it. That bears on whether it gathers at the face of a growing film of MoSi2, or is buried in it. The face was cut from the crystal with a = 4.61, c = 6.60 Å, with Si outermost.", "coverage": "7 F atoms in the cell, or 9.8 on each nm². One goes under the face while the others stay on their sites.", "method": "Plane-wave PAW DFT in VASP 6.6.1, with its usual datasets at 450 eV. rev-vdW-DF2 made the structures, from the proposals of the learned potential PET-MAD. RPBE, BEEF-vdW and r²SCAN+rVV10 are single points on those, with all lengths scaled to each one's own lattice. The face is an ideal one, in a small cell with no other defect, and energies are electronic unless they say otherwise. The slab is Mo18Si40, 10.2 Å thick with its lowest 18 atoms held, in a cell of 0.71 nm² by 23.8 Å. Its k-mesh is 3×3 for structures and 4×4 shifted for energies, which are extrapolated from a Gaussian smearing of 0.2 eV, and have a dipole correction. The slab's runs have no spin, and each state was tested for a magnet from one start in rev-vdW-DF2. Against rev-vdW-DF2's, lengths are +0.5% in RPBE, +0.0% in BEEF-vdW, -0.5% in r²SCAN+rVV10. A depth is measured from the surface that a ball of radius 4 Å traces as it rolls over the film's nuclei. An atom is on the face where that is negative, shallow down to 2.15 Å, and deep from there to 4.3 Å.", "search": "PET-MAD relaxed 64 layers on the lone atom's sites, and DFT 3 of them. The layer is the lowest whose atoms all stay apart and on the face. It was then lowered by 1 move of a single atom to a better site on the face. The atom that goes under is PET-MAD's most weakly bound, among those whose removal moves no other by over 0.9 Å, if there are any. PET-MAD relaxed 480 starts of that atom, on the face and under it, and found 64 minima that leave the other atoms on their sites. DFT relaxed the lowest few of each zone, and also started in up to three shallow holes where PET-MAD has no minimum. A zone's state is the lowest that ended there. Any structure in which whole planes of the film had slid was set aside, even if lower, since these values are for the unfaulted film. PET-MAD then tried 96 bands between near minima, and 48 pushes of the atom. A top is the highest saddle that DFT converged on the lowest route that was found between two states, and was followed down on both sides. A route may begin at any site on the face whose depth is less than −0.8 Å, since moves along the face are taken to be easier. A lower state or route may exist, and a hop this near the face needn't have the bulk's barrier. Last, as a test, each buried state with a film atom over 0.6 Å off its clean site was shaken at random, by about 0.08 Å an atom, and relaxed again. One such shake can miss an unstable state.", "known_errors": ["Our check against measurements, mostly quoted ones, had only lone atoms in pure metals, with no halogen and only two on a lattice site. It added the interstitials' zero-point energies. For the deepest H's energy against the enthalpy of solution in the bulk, in 14 cases (H), rev-vdW-DF2 was off by a mean 0.11 eV (24% of their mean size), and by 21% in the changes between them, which met our mark. The first figure is 42% in RPBE, 52% in BEEF-vdW and 23% in r²SCAN+rVV10. For the face's state against the deepest, beside the enthalpy of segregation, in 15 cases (C, S, Si and H), rev-vdW-DF2 was off by a mean 0.29 eV (23% of their mean size), and by 56% in the changes between them, which missed our mark. The first figure is 25% in RPBE, 25% in BEEF-vdW and 30% in r²SCAN+rVV10. Those on a lattice site were off by 0.70 eV (50%) and 0.75 eV (79%), against measurements that we had marked beforehand as weak.", "For the barriers against measured ones, most of which are of diffusion in the bulk and were set beside the inner hop's, in 15 cases (C, H, N and O), rev-vdW-DF2 was off by a mean 0.24 eV (18% of their mean size), and by 34% in the changes between them, which missed our mark. The first figure is 17% in RPBE, 19% in BEEF-vdW and 19% in r²SCAN+rVV10.", "In random samples, the differences between a case's states and tops moved by a mean 0.01 eV (1% of their mean size) and at most 0.10 eV, in 174 cases, with two more k-points each way in rev-vdW-DF2. Lone atoms' formation energies then moved by a mean 0.01 eV (1% of their mean size) and at most 0.14 eV, in 171 cases. The Bader charges' grid wasn't tested.", "Our DFT code, a second code with its own datasets, differed on the energies between states and tops by a mean 0.02 eV (1% of their mean size) and at most 0.14 eV, in 122 cases, and in r²SCAN+rVV10 by a mean 0.02 eV (1% of their mean size) and at most 0.15 eV, in 122 cases. It didn't repeat the formation energies.", "On lattice sites, a larger slab moved those differences in rev-vdW-DF2 by a mean 0.11 eV (13% of their mean size) and at most 0.53 eV, in 18 cases, and the formation energies by a mean 0.09 eV (5% of their mean size) and at most 0.59 eV, in 20 cases.", "Between the atoms, a larger slab moved those differences in rev-vdW-DF2 by a mean 0.08 eV (4% of their mean size) and at most 0.37 eV, in 9 cases, and the formation energies by a mean 0.05 eV (4% of their mean size) and at most 0.20 eV, in 9 cases.", "With three times the starts, on the same potential, 1 of 119 states and 1 of 15 tops were new or over 0.05 eV lower."], "states": {"on the face": {"mean_formation_energy_eV": {"from": "HF less ½ H2, in the gas", "rev-vdW-DF2": -1.21, "RPBE": -0.95, "BEEF-vdW": -1.17, "r²SCAN+rVV10": -1.35, "range": "0.40 eV, 34% of their mean size", "signs": "agree"}, "in_rev-vdW-DF2": {"depth_Å": -1.65, "height_over_the_clean_face's_outermost_atoms_Å": 1.26, "nearest_neighbours_Å": {"Si": [1.65]}, "nearest_other_guest_Å": 2.89, "bader_charge_e": -0.83, "largest_move_of_a_film_atom_Å": 1.01, "strain_energy_of_the_film_without_its_guests_on_the_structures_mesh_eV": 2.67, "wavenumbers_cm-1": "98 151 595", "it_and_its_neighbours_Å": "F 0.00 0.00 1.26; Si -0.07 -0.26 -0.36; F -1.15 3.13 1.75; F 2.67 -1.10 1.42; F -3.03 -0.02 1.62; F -1.52 -3.42 0.58; F 1.24 -3.69 0.25; F 3.88 3.44 2.13"}}, "shallow": {"energy_over_that_on_the_face_eV": {"rev-vdW-DF2": 3.82, "RPBE": 4.03, "BEEF-vdW": 4.04, "r²SCAN+rVV10": 4.18, "range": "0.36 eV, 9% of their mean size", "signs": "agree"}, "in_rev-vdW-DF2": {"depth_Å": 1.19, "height_over_the_clean_face's_outermost_atoms_Å": -1.39, "nearest_neighbours_Å": {"Si": [1.78, 2.19], "Mo": [2.14]}, "nearest_other_guest_Å": 4.2, "bader_charge_e": -0.94, "largest_move_of_a_film_atom_Å": 1.5, "strain_energy_of_the_film_without_its_guests_on_the_structures_mesh_eV": 4.39, "wavenumbers_cm-1": "248 328 399", "it_and_its_neighbours_Å": "F 0.00 0.00 -1.39; Si 0.55 0.28 0.29; Mo 1.47 -1.23 -2.34; Si -1.30 -0.82 -2.94; F -3.42 1.29 1.81; F -0.39 -2.53 1.93; F 2.72 -1.10 1.67; F 1.47 4.65 0.59; F -3.54 3.65 0.97; F 1.39 2.71 2.09"}}, "deep": {"energy_over_that_on_the_face_eV": {"rev-vdW-DF2": 4.4, "RPBE": 4.54, "BEEF-vdW": 4.6, "r²SCAN+rVV10": 4.67, "range": "0.27 eV, 6% of their mean size", "signs": "agree"}, "in_rev-vdW-DF2": {"depth_Å": 2.55, "height_over_the_clean_face's_outermost_atoms_Å": -3.11, "nearest_neighbours_Å": {"Si": [1.86, 2.1, 2.29], "Mo": [2.11]}, "nearest_other_guest_Å": 5.03, "bader_charge_e": -0.95, "largest_move_of_a_film_atom_Å": 1.34, "strain_energy_of_the_film_without_its_guests_on_the_structures_mesh_eV": 5.63, "wavenumbers_cm-1": "164 306 414", "it_and_its_neighbours_Å": "F 0.00 0.00 -3.11; Si 1.13 -1.45 -3.37; Si -1.72 -0.80 -4.01; Mo -0.34 0.82 -1.20; Si 0.94 1.25 -4.78; F 2.77 3.54 1.81; F -1.98 -0.14 1.96; F 1.38 0.97 2.06; F 2.31 -2.38 0.68; F -3.02 -2.99 0.87; F -0.33 4.42 2.19"}}}, "barriers": {"rates": "By transition-state theory for one atom, at kT/h over the highest in free energy of the top and the two states, with no tunnelling or count of equivalent paths. Only that atom vibrates, harmonically and as in rev-vdW-DF2, with modes under 50 cm⁻¹ raised to that. At a top it has the two modes across its own motion.", "°C": [200, 300, 400], "from the face to the shallow state": {"route": "PET-MAD's route has 5 saddles, of which DFT tried the highest 1.", "inward": {"no_single_barrier_or_rate": "On PET-MAD the route passes a minimum 0.3 eV under this state, at a depth of -1.5 Å, from which it has to climb 4.3 eV. If it is that deep, it would hold the atom, and the top's height wouldn't give the time that this way takes.", "top_over_this_state_eV": {"rev-vdW-DF2": 3.9, "RPBE": 4.12, "BEEF-vdW": 4.09, "r²SCAN+rVV10": 4.19, "range": "0.29 eV, 7% of their mean size"}}, "outward": {"no_single_barrier_or_rate": "On PET-MAD the route passes a minimum 4.2 eV under this state, at a depth of -1.5 Å, from which it has to climb 0.8 eV. If it is that deep, it would hold the atom, and the top's height wouldn't give the time that this way takes.", "top_over_this_state_eV": {"rev-vdW-DF2": 0.08, "RPBE": 0.09, "BEEF-vdW": 0.05, "r²SCAN+rVV10": 0.01, "range": "0.08 eV, of values near zero"}}, "top_in_rev-vdW-DF2": {"depth_Å": 1.06, "height_over_the_clean_face's_outermost_atoms_Å": -1.4, "nearest_neighbours_Å": {"Si": [1.8, 2.24]}, "nearest_other_guest_Å": 4.22, "bader_charge_e": -0.93, "largest_move_of_a_film_atom_Å": 1.49, "strain_energy_of_the_film_without_its_guests_on_the_structures_mesh_eV": 4.46, "wavenumbers_cm-1": "262 343", "it_and_its_neighbours_Å": "F 0.00 0.00 -1.40; Si 0.81 0.10 0.21; Si -0.99 -1.21 -3.00; F -3.16 1.00 1.80; F 0.20 -2.76 1.79; F 2.85 -1.37 1.63; F 1.71 4.33 0.59; F -3.45 3.37 1.04; F 1.74 2.39 2.10"}, "minima_on_its_two_sides_in_rev-vdW-DF2": {"outer": {"is": "with a further guest on another site", "depth_Å": -1.6, "eV_against_the_top_on_the_structures_mesh": -3.31}, "inner": {"is": "shallow", "depth_Å": 1.19, "eV_against_the_top_on_the_structures_mesh": -0.1}}}, "from the shallow state to the deep state": {"route": "PET-MAD's route has 4 saddles, of which DFT tried the highest 4.", "inward": {"barrier_eV": {"rev-vdW-DF2": 1.08, "RPBE": 1.03, "BEEF-vdW": 1.13, "r²SCAN+rVV10": 1.15, "range": "0.12 eV, 11% of their mean size"}, "rev-vdW-DF2_zero_point_change_to_the_top_eV": -0.02, "rev-vdW-DF2_prefactor_at_300_°C_per_s": "6.2e+12", "log10_rate_constant_per_s": {"rev-vdW-DF2": [1.5, 3.5, 4.9], "RPBE": [2.0, 3.9, 5.3], "BEEF-vdW": [0.9, 3.0, 4.5], "r²SCAN+rVV10": [0.7, 2.8, 4.3], "range": [1.3, 1.1, 1.0]}}, "outward": {"barrier_eV": {"rev-vdW-DF2": 0.5, "RPBE": 0.52, "BEEF-vdW": 0.57, "r²SCAN+rVV10": 0.65, "range": "0.15 eV, 27% of their mean size"}, "rev-vdW-DF2_zero_point_change_to_the_top_eV": -0.01, "rev-vdW-DF2_prefactor_at_300_°C_per_s": "4.4e+12", "log10_rate_constant_per_s": {"rev-vdW-DF2": [7.4, 8.3, 9.0], "RPBE": [7.2, 8.2, 8.9], "BEEF-vdW": [6.7, 7.8, 8.5], "r²SCAN+rVV10": [5.8, 7.0, 7.9], "range": [1.6, 1.3, 1.1]}}, "top_in_rev-vdW-DF2": {"depth_Å": 2.93, "height_over_the_clean_face's_outermost_atoms_Å": -3.26, "nearest_neighbours_Å": {"Si": [1.91, 2.09], "Mo": [2.14, 2.34]}, "nearest_other_guest_Å": 5.47, "bader_charge_e": -0.95, "largest_move_of_a_film_atom_Å": 1.54, "strain_energy_of_the_film_without_its_guests_on_the_structures_mesh_eV": 5.4, "wavenumbers_cm-1": "289 381", "it_and_its_neighbours_Å": "F 0.00 0.00 -3.26; Si 0.02 1.90 -3.41; Si 1.33 -0.39 -4.82; Mo 0.16 -1.06 -1.41; Mo -1.32 0.06 -5.20; F 3.33 1.73 1.86; F -1.58 -1.50 1.82; F 1.50 -0.52 1.97; F 2.66 -3.88 0.62; F 2.79 4.08 1.18; F 0.06 3.01 2.22"}, "minima_on_its_two_sides_in_rev-vdW-DF2": {"outer": {"is": "deep", "depth_Å": 2.55, "eV_against_the_top_on_the_structures_mesh": -0.55}, "inner": {"is": "deep", "depth_Å": 2.55, "eV_against_the_top_on_the_structures_mesh": -0.51}}}}, "doubts": ["Some of these results are doubtful; see the notes after them."], "notes_on_the_results": {"doubts": ["The state on the face isn't the lowest that was found. A structure with one of the film's atoms moved by over 1.5 Å lies 0.55 eV lower, in rev-vdW-DF2 on the structures' mesh, and such structures weren't sought for themselves.", "The shallow state has a whole plane of the film shifted sideways by 0.5 Å, so its energy may depend on the slab's size.", "The deep state isn't the lowest that was found. A structure with one of the film's atoms moved by over 1.5 Å lies 0.51 eV lower, in rev-vdW-DF2 on the structures' mesh, and such structures weren't sought for themselves.", "The top before the shallow state has a whole plane of the film shifted sideways by 0.3 Å, so its energy may depend on the slab's size."]}, "run_times": ["rev-vdW-DF2 single points on a crystal at several volumes in VASP (9 atoms): 502 s on 16 vCPUs (Intel Xeon).", "RPBE single points on a crystal at several volumes in VASP (9 atoms): 166 s on 16 vCPUs (Intel Xeon).", "BEEF-vdW single points on a crystal at several volumes in VASP (9 atoms): 733 s on 16 vCPUs (AMD EPYC).", "r²SCAN+rVV10 single points on a crystal at several volumes in VASP (9 atoms): 584 s on 16 vCPUs (AMD EPYC).", "a search with the learned potential PET-MAD, 11 runs (58 to 65 atoms): 21 to 7,585 s each on 16 vCPUs (AMD EPYC, Intel Xeon).", "rev-vdW-DF2 relaxation of a slab in VASP, with the learned potential PET-MAD choosing the steps, 28 runs (58 to 65 atoms): 481 to 8,111 s each on 16 vCPUs (AMD EPYC, Intel Xeon).", "rev-vdW-DF2 single point on a slab in VASP, with Bader's charges by critic2, 10 runs (58 to 65 atoms): 356 to 779 s each on 16 vCPUs (AMD EPYC, Intel Xeon).", "RPBE, BEEF-vdW and r²SCAN+rVV10 single points on a slab in VASP, 6 runs (58 to 65 atoms): 1,697 to 4,293 s each on 16 vCPUs (AMD EPYC, Intel Xeon).", "rev-vdW-DF2 test for spin in VASP (58 atoms): 1,044 s on 16 vCPUs (AMD EPYC).", "rev-vdW-DF2 test for spin, force constants of a guest, and single point without it in VASP, 6 runs (65 atoms): 1,219 to 1,987 s each on 16 vCPUs (AMD EPYC, Intel Xeon).", "rev-vdW-DF2 search for a saddle in VASP, with the learned potential PET-MAD choosing the steps, 5 runs (65 atoms): 1,416 to 4,001 s each on 16 vCPUs (AMD EPYC).", "rev-vdW-DF2 relaxations from a saddle's two sides in VASP, with the learned potential PET-MAD choosing the steps, 2 runs (65 atoms): 3,282 to 5,050 s each on 16 vCPUs (AMD EPYC, Intel Xeon).", "rev-vdW-DF2 band between two minima in VASP, with the learned potential PET-MAD choosing the steps, 3 runs (65 atoms): 822 to 7,791 s each on 32 vCPUs (AMD EPYC, Intel Xeon).", "rev-vdW-DF2 relaxation of a molecule, and its single points in four functionals, in VASP, 2 runs (2 atoms): 132 to 278 s each on 16 vCPUs (AMD EPYC, Intel Xeon)."]}